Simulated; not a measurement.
{"formula": "Ra2LaIrO6", "space_group": "Fm-3m", "property": "band gap", "method": {"name": "HSE06, without phonons or spin–orbit coupling", "program": "dft", "known_error": "In our one test on a magnet of a 4d or 5d metal HSE06's gap was about 2 eV wider than the measured one, and in 44 magnetic insulators of 3d metals it missed by 0.7 eV on average."}, "notes": ["The least direct gap is taken within one spin.", "HSE06's band edges were sought on its k-mesh, at points where the ground state's bands lie at or near their edges, and where its own levels pointed to a narrower gap. So a place that symmetry doesn't fix is usually taken from those bands, and is only rough.", "HSE06 with spin–orbit coupling isn't set up here for magnets.", "Spin–orbit coupling, which is left out, may change this gap.", "Coordinates of k are in the reciprocal axes of the conventional cell.", "The remaining notes are on the crystal's structure and ground state.", "Nearly all the compounds of Ra from which the hull is built are copies of like elements' compounds, so a missing competing phase is likelier than usual.", "Without a U, r²SCAN can turn an insulating oxide or halide with moments into a metal.", "The magnetic orders were compared without spin–orbit coupling, which is strong on Ir, and can change which is lowest.", "r²SCAN can give a metal moments that are too large, or that the real one lacks, and can choose the wrong order."], "caution": "Some of these results are doubtful; see the notes after them.", "structure": {"cell": {"a": 8.655}, "sites": [["Ra", "8c", 0.25, 0.25, 0.25], ["La", "4a", 0, 0, 0], ["Ir", "4b", 0.5, 0.5, 0.5], ["O", "24e", 0.2723, 0, 0]], "relaxed_in": "r²SCAN", "starting_structure": "a guess, made by putting other elements into another crystal's structure, with its cell estimated from like compounds, by learned potentials and a fit to DFT's volumes"}, "values": {"band_gap_eV": 1.03, "gap_type": "indirect", "valence_top_at": "near k = (0.6, 0.6, 0.2)", "conduction_bottom_at": "Γ", "least_direct_gap_eV": 1.25, "least_direct_gap_at": "near k = (0.4, 0.4, 0)", "band_gap_with_spin_orbit_eV": null}, "ground_state": {"method": "r²SCAN", "program": "dft", "energy_above_hull_meV_per_atom": 0, "band_gap_eV": 0.0, "band_gap_with_spin_orbit_eV": 0.0, "magnetic_order": "ferromagnetic"}, "notes_on_the_results": {"notes": ["Both edges belong to the minority spin.", "HSE06's state is the lower of two that were found with the d or f orbitals filled differently, by 23 meV per atom.", "HSE06 can hold up moments and open a false gap in a compound of a 4d or 5d metal that is really a metal, as many ruthenates and molybdates are.", "The structure was relaxed as a metal's, since r²SCAN leaves it no gap.", "The remaining notes are on the crystal's structure and ground state.", "The Ir ions lie on a symmetry axis and, by a rough count from the net moment, may have their d level partly filled. Uniform strains that split it led to no clearly lower state, but no run started from a Jahn–Teller distortion that alternates from ion to ion. So r²SCAN could have missed a gap that needs such a distortion, or an order of the orbitals or charges.", "By the formula's charges, its Ir has four 5d electrons, and in an octahedron spin–orbit coupling usually leaves such an ion with no moment (J = 0). So the real crystal may well have no moments on Ir, and no order of them. In our tests K₂OsBr₆ and Ba₂YIrO₆ kept their moments even with the coupling, though both are really non-magnetic (Warzanowski et al., doi:10.1103/PhysRevB.108.125120, 2023; and Hammerath et al., arXiv:1707.06027, 2017)."]}, "run_times": {"this_property": ["HSE06 single point with band energies (10 atoms, 5×5×5 k-mesh, bands at 6 k-points, spin-polarised): 10 min on 32 vCPUs (Intel Xeon).", "PBEsol+U single point, 4 runs (10 atoms, 16 k-points, spin-polarised): 8 to 14 s each on 4 vCPUs (Intel Xeon), summing to 47 s.", "PBEsol+U search for the lowest filling of the orbitals (10 atoms, 16 k-points, spin-polarised, light settings): 63 s on 4 vCPUs (Intel Xeon).", "HSE06 single point with band energies (10 atoms, 5×5×5 k-mesh, bands at 6 k-points, spin-polarised): 76 s on 32 vCPUs (Intel Xeon).", "Together these used 6.2 vCPU-hours."]}}